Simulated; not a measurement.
{"formula": "Mg4Pd3Au2", "space_group": "C2/m", "property": "electric field gradients and quadrupole couplings", "method": {"name": "r²SCAN", "program": "our DFT code", "known_error": "These runs use's own PAW data, which differ from the ground state's."}, "notes": ["The gradients are for atoms at rest. Vzz is the tensor's principal value of largest size. A coupling is the size of eQVzz/h, for the isotope's tabulated quadrupole moment Q (Stone, IAEA, INDC(NDS)-0833, 2021). A site's number counts its element's sites in the structure's order.", "Spin–orbit coupling is left out, which can move the gradients at and beside Au. In our tests it moved some heavy elements' by next to nothing, and Bi's in Bi₂Se₃ by over half."], "caution": "Some of these results are doubtful; see the notes after them.", "values": {"sites": {"Mg1": {"Vzz_1e21_V_per_m2": 0.61, "asymmetry": 0.26, "isotope": "25Mg", "quadrupole_coupling_size_MHz": 2.91, "highest_NQR_line_MHz": 0.863}, "Mg2": {"Vzz_1e21_V_per_m2": -0.71, "asymmetry": 0.18, "isotope": "25Mg", "quadrupole_coupling_size_MHz": 3.43, "highest_NQR_line_MHz": 1.02}, "Pd1": {"Vzz_1e21_V_per_m2": 5.07, "asymmetry": 0.11, "isotope": "105Pd", "quadrupole_coupling_size_MHz": 81.0, "highest_NQR_line_MHz": 24.2}, "Pd2": {"Vzz_1e21_V_per_m2": 1.6, "asymmetry": 0.71, "isotope": "105Pd", "quadrupole_coupling_size_MHz": 25.6, "highest_NQR_line_MHz": 7.1}, "Au": {"Vzz_1e21_V_per_m2": 13.5, "asymmetry": 0.53, "Vzz_axis": "at 50° to its shortest bond (to Mg)", "isotope": "197Au", "quadrupole_coupling_size_MHz": 179, "highest_NQR_line_MHz": 93.5}}}, "structure": {"cell": {"a": 8.43, "b": 4.199, "c": 8.442, "beta": 100.41}, "sites": [["Mg", "4i", 0.0171, 0, 0.3377], ["Mg", "4i", 0.34, 0, 0.111], ["Pd", "2a", 0, 0, 0], ["Pd", "4i", 0.3368, 0, 0.4348], ["Au", "4i", 0.3235, 0, 0.7796]], "relaxed_in": "r²SCAN", "starting_structure": "a calculated one from the Alexandria database"}, "ground_state": {"method": "r²SCAN", "program": "our DFT code", "energy_above_hull_meV_per_atom": 51, "magnetic_order": "none"}, "notes_on_the_results": {"notes": ["By Löwdin's projections in our DFT code, Au's d orbitals hold 9.81 electrons, and dxy + dx²−y² − (dxz + dyz)/2 − dz² is −0.01, with z along the axis of Vzz. These counts move charge from anions to cations, so they compare only between sites with like neighbours, and to about 0.03 electron. A positive imbalance makes Vzz more positive, but uneven p orbitals, which aren't counted, often outweigh it.", "The gradient at Pd1 and Pd2 is what is left of large parts that cancel. In our repeats of gradients over 0.3 × 10²¹ V/m² that passed our other checks, our DFT code's and VASP's sizes differed by over a quarter at 3 of 36 sites of Pd.", "The gradient at Au is less sure than the known error says. Those of linear gold(I) were 11 to 38% too small, and those of square-planar gold(III) up to 1.9 mm/s off, most of all where the measured one is near zero.", "At Mg1, Mg2, Pd1 and Pd2, a coarser mesh of k-points may change the gradient by up to a quarter, or by 0.04 × 10²¹ V/m² where it is small."]}, "run_times": {"this_property": ["Our DFT code, r²SCAN single point with electric field gradients (9 atoms, 2,800 k-points): 32 s on 16 vCPUs (Intel Xeon).", "Our DFT code, r²SCAN single point with electric field gradients on a coarser k-mesh as a check (9 atoms, 1,296 k-points): 69 s on 4 vCPUs (Intel Xeon).", "Our DFT code, r²SCAN single point (9 atoms, 588 k-points): 13 s on 16 vCPUs (AMD EPYC).", "Together these used 17 vCPU-minutes."]}}